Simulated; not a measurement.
{"formula": "Ce2MgCu2", "space_group": "P4/mbm", "property": "electric field gradients and quadrupole couplings", "method": {"name": "r²SCAN", "program": "dft", "known_error": "In our tests on 74 crystals, none a known magnet or with a U, 83 quadrupole couplings lay typically 10% from the measured ones, but small ones can be far off, and in four salts with nearly degenerate d orbitals Fe's Mössbauer splittings were mostly 1.6 to 3 times too large."}, "notes": ["The gradients are for atoms at rest. Vzz is the tensor's principal value of largest size. A coupling is the size of eQVzz/h, for the isotope's tabulated quadrupole moment Q (Stone, IAEA, INDC(NDS)-0833, 2021).", "Spin–orbit coupling is left out, which can move the gradients at and beside Ce. In our tests it moved some heavy elements' by next to nothing, and Bi's in Bi₂Se₃ by over half.", "The remaining notes are on the crystal's structure and ground state.", "r²SCAN leaves the 4f electron of trivalent Ce at the Fermi level, which can make an insulator a metal. A partly filled 4f shell has several states in r²SCAN, and a calculation can end in one that is up to 0.1 eV per atom above the lowest.", "r²SCAN can give a metal moments that are too large, or that the real one lacks, and can choose the wrong order."], "caution": "Some of these results are doubtful; see the notes after them.", "values": {"sites": {"Ce": {"Vzz_1e21_V_per_m2": null}, "Mg": {"Vzz_1e21_V_per_m2": 0.66, "asymmetry": 0.03, "isotope": "25Mg", "quadrupole_coupling_size_MHz": 3.16, "highest_NQR_line_MHz": 0.948}, "Cu": {"Vzz_1e21_V_per_m2": 5.28, "asymmetry": 0.46, "Vzz_axis": "along c", "isotope": "63Cu", "quadrupole_coupling_size_MHz": 28.1, "highest_NQR_line_MHz": 14.5}}}, "structure": {"cell": {"a": 7.893, "c": 3.756}, "sites": [["Ce", "4g", 0.1707, 0.6707, 0], ["Mg", "2b", 0, 0, 0.5], ["Cu", "4h", 0.3808, 0.8808, 0.5]], "relaxed_in": "r²SCAN", "starting_structure": "a calculated one from the Materials Project"}, "ground_state": {"method": "r²SCAN", "program": "dft", "energy_above_hull_meV_per_atom": 0, "magnetic_order": "antiferromagnetic"}, "notes_on_the_results": {"notes": ["In 10²¹ V/m², Vzz comes out as +4.77 (asymmetry 0.34) at Ce. That isn't given as a value, since the f shell may be partly filled, and this calculation can't be relied on for which of its orbitals are filled.", "By Löwdin's projections, Cu's d orbitals hold 9.68 electrons, and dxy + dx²−y² − (dxz + dyz)/2 − dz² is 0.00, with z along the axis of Vzz. These counts move charge from anions to cations, so they compare only between sites with like neighbours, and to about 0.03 electron. A positive imbalance makes Vzz more positive, but uneven p orbitals, which aren't counted, often outweigh it.", "At Mg, a coarser mesh of k-points may change the gradient by up to a quarter, or by 0.04 × 10²¹ V/m² where it is small.", "The gradients are those of the magnetic state, whose order, uneven filling of the orbitals or slight distortion can give a site a gradient or an asymmetry that the structure's symmetry forbids. Where it makes a site's atoms differ, the largest is given. Vzz runs from +4.55 to +4.77 at Ce. An NQR line leaves out the hyperfine field of that order, which would split it."]}, "run_times": {"this_property": ["r²SCAN single point with electric field gradients, with its SCF unconverged (20 atoms, 384 k-points, spin-polarised): 8.9 min on 16 vCPUs (AMD EPYC).", "r²SCAN single point with electric field gradients, 2 runs (20 atoms, spin-polarised): 3.0 min (384 k-points) and 22 min (256 k-points) on 16 vCPUs (AMD EPYC).", "r²SCAN single point (20 atoms, 256 k-points, spin-polarised): 22 min on 16 vCPUs (AMD EPYC).", "Together these used 15 vCPU-hours."]}}